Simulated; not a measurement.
{"material": "amorphous SiO₂/largely crystalline HfO₂ with an oxide layer of 50% Hg and 50% Zr", "family": "dipole layers between amorphous silica and largely crystalline hafnia", "design": {"dopant": "Zr", "codopant": "Hg", "share": 50}, "added_cations_1e14_per_cm2": {"Hg": 3.63, "Zr": 3.63}, "method": "Learned potentials made this structure. NEP89 quenched the two films, and PET-MAD relaxed them, and then, with every mass set to 25 u, melted the middle of the stack at 5000 K, held it at 3200 K for 4.5 ps, cooled it to 1400 K in 9 ps and then to 100 K, and relaxed it. r²SCAN at 500 eV (PAW, Γ point, dipole correction) then relaxed it for up to 12 steps, towards 0.12 eV/Å. Atoms tagged 0 stayed where the potentials put them, and those tagged 2 moved as one body. The undoped stacks' and crystalline oxides' values were calculated beforehand in the DFT code, with the same PAW files. A threshold shift is the vacuum step of a blank, which is the same stack with a layer of HfO₂, less this stack's.", "check_against_measurements": "This method missed its check: for six elements, differences between mean shifts were 0.32 V off, where 0.25 was allowed and predicting no change gives 0.44. That supports a large change's direction, and not its size. The other quantities are unchecked. No measured shift was compared for Hg. No measured shift was compared for Zr.", "limits": "There is no silicon channel, gate metal or fixed charge, and the layer was put at the interface by hand. The potentials have no explicit long-range electrostatics. PET-MAD's energies favour large dipoles more than r²SCAN's do, so it probably exaggerates differences between layers. The slab's free faces can set its gap. The melt's height is fixed by an assumed volume for each oxide, which the added thickness mostly repeats.", "note": "This is one small glass. Its step scatters from glass to glass by 0.6 to 1.2 V, depending on the layer, so only the mean of many is a prediction. A state's shares are as the DFT code divides it among the atoms, and another division would give other shares.", "zero_of_the_shifts": "The blank only adds HfO₂ to HfO₂, which should shift nothing, yet its vacuum step lies 0.26 ± 0.05 V from that of the stack with no layer, for an unknown cause. So the zero of these shifts is unsure by about that much, and those from the blank were mostly more negative than the measured ones.", "left_out_of_the_mean_because": "the gap was under 0.2 eV", "r2SCAN": {"vacuum_step_hafnia_less_silica_eV": -0.607, "slab_gap_eV": 0.084, "highest_filled_state_shares": {"Si": 0.0, "O": 0.97, "Hf": 0.0, "Zr": 0.0, "Hg": 0.02}, "lowest_empty_state_shares": {"Si": 0.01, "O": 0.76, "Hf": 0.0, "Zr": 0.01, "Hg": 0.22}, "threshold_shift_V": -0.901, "largest_force_left_eV_per_angstrom": 0.096, "dopants": {"Hg": {"effective_coordination_number": 2.73, "oxygen_bond_angstrom": 2.305, "share_of_its_oxygens_on_Si": 0.82, "share_of_its_oxygens_on_Hf": 0.18}, "Zr": {"effective_coordination_number": 4.78, "oxygen_bond_angstrom": 2.037, "share_of_its_oxygens_on_Si": 0.53, "share_of_its_oxygens_on_Hf": 0.58}}, "Si_O_Si_bridges": 38, "oxygens_on_one_Si": 20, "O_O_bonds": 1}, "structure_from_the_learned_potentials": {"cell_angstrom": [10.5, 10.5, 29.0], "elements": "Si O O O O O O Si O Si O O Si O Si Si O O O O O O O Si O Si Si Si O Si O O Si O Si O O O Si Si O O O O O O Si Si O O O O O O Si Si O O O O O Si Si O O O O Si O Si O Si O Hf Hf O Hf Hf Hf O O Hf Hf O O Hf Hf O Hf O O O O O O O Hf O Hf Hf O O O Hf O O O O O O Hf O O Hf O O O Hf O O O Hf O O O Hf O Hf O O O O O O O Hf Hf O Hf Hf O O O O Zr O O O O O Hg Hg O Zr Hg O O Zr O O Zr O O Hg", "tags": "00010101010100010110011010101001110000010110100111100011001011001011111012222121222122121121212221111221221122111111122222211221112121211221211111111111111111111111", "positions_angstrom": [[4.192, 7.309, 6.304], [10.113, 2.678, 6.98], [5.676, 0.878, 5.182], [6.487, 1.038, 9.995], [7.445, 2.252, 6.687], [2.553, 8.243, 10.292], [2.158, 2.069, 6.458], [6.83, 6.376, 16.293], [2.629, 6.923, 6.076], [0.976, 7.714, 15.157], [1.363, 6.406, 8.404], [2.238, 5.726, 10.815], [7.486, 5.762, 8.638], [6.693, 7.176, 8.525], [5.198, 10.013, 6.001], [7.978, 0.384, 9.726], [8.448, 8.192, 6.437], [7.428, 5.026, 10.074], [6.27, 9.775, 12.149], [10.499, 6.681, 6.037], [5.989, 3.708, 5.314], [2.88, 2.618, 10.871], [9.933, 4.661, 11.626], [3.377, 1.341, 7.254], [10.037, 4.448, 10.405], [1.363, 6.176, 6.777], [0.465, 2.925, 13.849], [5.959, 2.256, 6.064], [4.011, 7.044, 12.363], [1.162, 3.162, 7.14], [6.44, 9.789, 7.022], [8.585, 8.31, 12.356], [1.524, 6.973, 10.003], [7.717, 9.83, 14.424], [8.837, 1.728, 7.285], [5.156, 6.067, 5.944], [8.263, 9.516, 8.84], [6.666, 4.734, 7.684], [5.213, 7.354, 9.142], [10.224, 8.274, 12.259], [4.788, 8.552, 5.398], [3.981, 1.737, 13.021], [4.729, 6.055, 10.042], [4.737, 2.256, 7.164], [8.83, 0.406, 11.108], [1.644, 3.34, 8.696], [6.424, 5.077, 6.09], [3.861, 0.548, 14.191], [10.297, 1.9, 12.743], [4.11, 4.395, 12.176], [0.365, 6.719, 16.336], [8.926, 6.031, 7.955], [8.643, 1.626, 8.892], [3.774, 10.405, 6.67], [3.217, 3.027, 12.382], [7.252, 8.926, 13.155], [4.245, 7.67, 7.901], [7.83, 5.786, 5.589], [6.267, 7.775, 13.706], [1.404, 4.589, 6.453], [0.231, 7.679, 13.694], [10.342, 0.742, 11.606], [8.938, 6.659, 6.444], [8.978, 0.225, 6.672], [1.943, 3.318, 13.304], [2.813, 1.052, 8.751], [0.191, 7.427, 10.91], [1.962, 2.077, 9.686], [0.727, 1.26, 10.347], [3.771, 5.763, 11.342], [6.896, 5.391, 17.581], [8.029, 9.513, 7.23], [8.146, 6.114, 15.362], [9.622, 1.43, 23.391], [4.375, 9.263, 22.29], [0.876, 7.824, 23.815], [6.123, 1.428, 23.392], [4.437, 7.608, 14.662], [9.622, 6.679, 23.39], [2.5, 9.042, 18.181], [2.624, 8.147, 21.998], [7.872, 9.266, 22.294], [2.624, 6.676, 23.387], [2.332, 4.076, 18.043], [0.87, 5.384, 23.757], [0.874, 4.013, 22.289], [9.772, 5.408, 19.714], [7.868, 5.386, 23.764], [2.596, 0.165, 19.658], [0.774, 9.346, 20.066], [7.874, 2.578, 23.818], [8.259, 3.547, 16.047], [6.124, 2.899, 22.002], [8.104, 1.571, 19.685], [7.875, 7.828, 23.818], [4.373, 7.825, 23.816], [7.872, 4.016, 22.292], [3.863, 6.487, 18.503], [4.451, 8.346, 18.371], [6.041, 0.986, 19.71], [9.542, 9.464, 18.12], [2.624, 2.896, 21.997], [4.371, 2.575, 23.816], [1.025, 0.605, 16.275], [7.869, 0.137, 23.766], [9.612, 0.177, 21.807], [5.21, 0.683, 15.032], [7.984, 9.541, 20.238], [0.876, 2.575, 23.816], [2.619, 0.172, 21.805], [2.695, 5.289, 19.524], [6.172, 7.212, 19.351], [4.39, 4.362, 20.189], [0.958, 2.8, 18.588], [4.151, 1.404, 19.738], [9.997, 1.544, 17.81], [9.845, 4.191, 18.0], [0.874, 9.263, 22.29], [9.622, 8.151, 22.002], [6.119, 0.176, 21.806], [0.87, 0.134, 23.759], [4.373, 4.014, 22.289], [2.62, 5.422, 21.805], [7.423, 1.087, 16.827], [6.249, 2.914, 18.739], [6.124, 6.676, 23.391], [6.118, 5.425, 21.804], [6.111, 5.074, 19.436], [4.183, 9.3, 20.137], [2.519, 0.671, 15.02], [4.374, 0.134, 23.762], [10.25, 4.349, 14.18], [6.124, 8.149, 22.003], [6.073, 9.901, 18.319], [9.611, 5.426, 21.805], [8.051, 2.627, 17.841], [9.68, 0.317, 19.676], [9.623, 2.9, 22.002], [2.624, 1.427, 23.389], [0.613, 8.177, 18.251], [4.373, 5.383, 23.761], [7.084, 7.976, 16.729], [7.948, 4.534, 20.106], [0.847, 4.14, 20.192], [7.693, 8.326, 18.712], [5.322, 8.647, 10.075], [0.919, 1.435, 20.074], [1.059, 6.583, 19.398], [0.377, 2.187, 15.278], [5.394, 6.151, 15.585], [6.811, 3.095, 9.971], [6.629, 1.354, 12.558], [0.746, 9.117, 15.99], [4.051, 8.876, 11.504], [7.366, 3.1, 14.211], [0.36, 9.8, 12.162], [2.5, 7.31, 14.907], [6.502, 10.054, 16.066], [2.093, 1.193, 17.814], [4.663, 8.788, 16.261], [9.652, 5.003, 15.957], [3.811, 9.584, 13.422], [9.198, 6.996, 18.695], [7.916, 5.489, 12.639]]}, "structure_after_r2SCAN": {"cell_angstrom": [10.5, 10.5, 29.0], "elements": "Si O O O O O O Si O Si O O Si O Si Si O O O O O O O Si O Si Si Si O Si O O Si O Si O O O Si Si O O O O O O Si Si O O O O O O Si Si O O O O O Si Si O O O O Si O Si O Si O Hf Hf O Hf Hf Hf O O Hf Hf O O Hf Hf O Hf O O O O O O O Hf O Hf Hf O O O Hf O O O O O O Hf O O Hf O O O Hf O O O Hf O O O Hf O Hf O O O O O O O Hf Hf O Hf Hf O O O O Zr O O O O O Hg Hg O Zr Hg O O Zr O O Zr O O Hg", "tags": "00010101010100010110011010101001110000010110100111100011001011001011111012222121222122121121212221111221221122111111122222211221112121211221211111111111111111111111", "positions_angstrom": [[4.192, 7.309, 6.304], [10.113, 2.678, 6.98], [5.676, 0.878, 5.182], [6.506, 1.034, 10.0], [7.445, 2.252, 6.687], [2.574, 8.191, 10.286], [2.158, 2.069, 6.458], [6.967, 6.242, 16.171], [2.629, 6.923, 6.076], [1.108, 7.586, 15.025], [1.363, 6.406, 8.404], [2.272, 5.684, 10.795], [7.486, 5.762, 8.638], [6.693, 7.176, 8.525], [5.198, 10.013, 6.001], [7.989, 0.383, 9.733], [8.448, 8.192, 6.437], [7.421, 5.043, 10.071], [6.325, 9.726, 12.098], [10.499, 6.681, 6.037], [5.989, 3.708, 5.314], [2.945, 2.577, 10.84], [9.976, 4.528, 11.576], [3.377, 1.341, 7.254], [10.056, 4.36, 10.321], [1.363, 6.176, 6.777], [0.566, 2.878, 13.828], [5.959, 2.256, 6.064], [4.06, 7.013, 12.311], [1.162, 3.162, 7.14], [6.44, 9.789, 7.022], [8.647, 8.276, 12.276], [1.541, 6.926, 9.991], [7.766, 9.728, 14.359], [8.837, 1.728, 7.285], [5.156, 6.067, 5.944], [8.263, 9.516, 8.84], [6.666, 4.734, 7.684], [5.213, 7.354, 9.142], [10.275, 8.225, 12.193], [4.788, 8.552, 5.398], [4.068, 1.68, 12.967], [4.747, 6.033, 10.0], [4.737, 2.256, 7.164], [8.866, 0.4, 11.099], [1.644, 3.34, 8.696], [6.424, 5.077, 6.09], [3.926, 0.503, 14.154], [10.389, 1.802, 12.785], [4.174, 4.359, 12.13], [0.512, 6.614, 16.226], [8.926, 6.031, 7.955], [8.643, 1.626, 8.892], [3.774, 10.405, 6.67], [3.304, 2.978, 12.348], [7.304, 8.85, 13.072], [4.245, 7.67, 7.901], [7.83, 5.786, 5.589], [6.35, 7.66, 13.58], [1.404, 4.589, 6.453], [0.322, 7.589, 13.589], [10.381, 0.703, 11.596], [8.938, 6.659, 6.444], [8.978, 0.225, 6.672], [2.038, 3.258, 13.273], [2.813, 1.052, 8.751], [0.204, 7.386, 10.846], [1.971, 2.08, 9.682], [0.758, 1.247, 10.347], [3.808, 5.728, 11.308], [7.072, 5.256, 17.454], [8.029, 9.513, 7.23], [8.296, 6.017, 15.262], [9.823, 1.256, 23.237], [4.575, 9.089, 22.136], [1.077, 7.65, 23.66], [6.324, 1.254, 23.238], [4.557, 7.455, 14.572], [9.823, 6.505, 23.236], [2.703, 8.826, 18.061], [2.825, 7.972, 21.844], [8.073, 9.092, 22.139], [2.825, 6.502, 23.233], [2.552, 3.881, 17.898], [1.071, 5.209, 23.603], [1.074, 3.838, 22.134], [9.978, 5.257, 19.573], [8.069, 5.212, 23.609], [2.783, -0.015, 19.501], [0.96, 9.182, 19.92], [8.075, 2.404, 23.663], [8.389, 3.427, 15.935], [6.325, 2.724, 21.848], [8.29, 1.422, 19.573], [8.076, 7.653, 23.664], [4.574, 7.65, 23.662], [8.073, 3.842, 22.137], [4.118, 6.288, 18.381], [4.657, 8.164, 18.248], [6.237, 0.842, 19.572], [9.754, 9.323, 17.955], [2.824, 2.722, 21.842], [4.572, 2.401, 23.662], [1.059, 0.492, 16.158], [8.069, -0.038, 23.612], [9.812, 0.002, 21.652], [5.243, 0.642, 15.047], [8.186, 9.376, 20.083], [1.077, 2.4, 23.661], [2.82, -0.002, 21.651], [2.904, 5.104, 19.369], [6.405, 7.06, 19.248], [4.582, 4.185, 20.052], [1.146, 2.642, 18.436], [4.337, 1.214, 19.578], [10.133, 1.409, 17.7], [10.039, 4.042, 17.876], [1.075, 9.088, 22.135], [9.823, 7.976, 21.848], [6.32, 0.001, 21.652], [1.071, -0.041, 23.604], [4.574, 3.839, 22.135], [2.821, 5.248, 21.65], [7.561, 0.949, 16.773], [6.425, 2.771, 18.633], [6.324, 6.502, 23.236], [6.318, 5.251, 21.65], [6.295, 4.929, 19.318], [4.371, 9.113, 20.0], [2.531, 0.645, 14.885], [4.575, -0.041, 23.607], [10.367, 4.313, 14.103], [6.325, 7.975, 21.848], [6.245, 9.731, 18.204], [9.812, 5.252, 21.651], [8.219, 2.517, 17.727], [9.863, 0.165, 19.532], [9.824, 2.726, 21.848], [2.824, 1.252, 23.235], [0.811, 8.011, 18.112], [4.574, 5.208, 23.606], [7.17, 7.841, 16.616], [8.149, 4.374, 19.947], [1.049, 3.97, 20.038], [7.89, 8.174, 18.552], [5.31, 8.659, 10.049], [1.113, 1.277, 19.928], [1.267, 6.398, 19.224], [0.498, 2.211, 15.301], [5.534, 5.994, 15.463], [6.873, 3.091, 10.037], [6.674, 1.286, 12.581], [0.93, 9.0, 15.833], [4.052, 8.867, 11.485], [7.447, 3.18, 14.052], [0.412, 9.749, 12.108], [2.618, 7.139, 14.767], [6.575, 9.974, 15.99], [2.21, 0.971, 17.663], [4.786, 8.654, 16.143], [9.778, 4.889, 15.889], [3.896, 9.531, 13.408], [9.395, 6.843, 18.561], [8.1, 5.513, 12.547]]}, "run_times": ["melt and quench of 2 cells with the learned potential PET-MAD, 64 runs (164 atoms): 2,432 to 6,068 s each on 4 vCPUs (AMD EPYC, Intel Xeon).", "r²SCAN relaxation, 117 runs (164 atoms): 139 to 2,108 s each on 16 vCPUs (AMD EPYC, Intel Xeon).", "HSE06 single point, 2 runs (164 atoms): 415 to 482 s each on 16 vCPUs (AMD EPYC)."]}